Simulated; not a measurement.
{"formula": "Ba2YCu3O7", "space_group": "Pmmm", "property": "the elastic constants, and the bulk, shear and Young's moduli", "method": {"name": "small strains, starting from the crystal as relaxed in MS2", "program": "VASP 6.6.1", "run_in": "MS2", "as_run": ["VASP strained the relaxed crystal, in MS2."], "in_general": "The cell is strained slightly along each independent direction, its atoms are relaxed, and the elastic constants are read from the stresses, in the ground state's own method and magnetic order. The moduli are Hill's means for a dense polycrystal at 0 K. They say how a perfect crystal gives at first, and nothing of when it yields or breaks. Our DFT code, VASP or ABINIT gives the forces and stresses, and our own scripts fit the constants to them. Outside our DFT code they also relax the atoms, and they correct VASP's stress for its cutoff.", "caveats": ["The ground state's runs didn't search the filling of the open d or f shell, so a state of lower energy, perhaps with a gap, may have been missed."]}, "notes": ["VASP strained the relaxed crystal, in MS2."], "caution": "Some of these results are doubtful; see the notes after them.", "structure": {"cell": {"a": 3.822, "b": 3.867, "c": 11.622}, "sites": [["Ba", "2q", 0, 0, 0.3173], ["Y", "1a", 0, 0, 0], ["Cu", "1h", 0.5, 0.5, 0.5], ["Cu", "2t", 0.5, 0.5, 0.1443], ["O", "1d", 0.5, 0, 0.5], ["O", "2r", 0, 0.5, 0.1224], ["O", "2s", 0.5, 0, 0.1224], ["O", "2t", 0.5, 0.5, 0.3413]], "relaxed_in": "MS2", "starting_structure": "a measured one from the Crystallography Open Database"}, "values": {"bulk_modulus_in_GPa": null, "shear_modulus_in_GPa": null, "Young's_modulus_in_GPa": null}, "notes_on_the_results": {"notes": ["Stiffness: no reliable result. The unstrained cell, against which a magnet's strained cells are checked, couldn't be calculated.", "A linear fit to the stresses all the same gives, in GPa, C₁₁ = 236, C₁₂ = 124, C₁₃ = 65.1, C₂₂ = 266, C₂₃ = 61.5, C₃₃ = 157, C₄₄ = 55.0, C₅₅ = 44.9, C₆₆ = 94.8 (atoms relaxed under strains of about 2%, x along a and y in the plane of a and b). Hill's mean of those gives a bulk modulus of 123 GPa and a shear modulus of 63.5 GPa. These numbers may be far off, and don't count as results."]}, "run_times": {"this_calculation": ["The learned potential PET-OMat, finite-difference Hessian to precondition DFT's relaxation, 7 runs (26 atoms): 9 to 11 s each on 4 vCPUs (Intel Xeon), summing to 69 s.", "VASP, MS2 relaxation in a fixed cell for the elastic constants, 6 runs (26 atoms, 10×10×10 k-mesh, spin-polarised): from 4.5 h to 8.1 h (both of those: 3 steps) on 32 vCPUs, summing to 42 h.", "VASP, MS2 relaxation in a fixed cell for the elastic constants, unfinished (26 atoms, 10×10×10 k-mesh, spin-polarised): 1.7 h on 32 vCPUs (AMD EPYC).", "Together these used 1400 vCPU-hours."]}}